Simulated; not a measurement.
{"material": "amorphous SiO₂/largely crystalline HfO₂ with an oxide layer of 50% Sc and 50% W", "family": "dipole layers between amorphous silica and largely crystalline hafnia", "design": {"dopant": "W", "codopant": "Sc", "share": 50}, "added_cations_1e14_per_cm2": {"Sc": 3.63, "W": 3.63}, "method": "Learned potentials made this structure. NEP89 quenched the two films, and PET-MAD relaxed them, and then, with every mass set to 25 u, melted the middle of the stack at 5000 K, held it at 3200 K for 4.5 ps, cooled it to 1400 K in 9 ps and then to 100 K, and relaxed it. r²SCAN at 500 eV (PAW, Γ point, dipole correction) then relaxed it for up to 12 steps, towards 0.12 eV/Å. Atoms tagged 0 stayed where the potentials put them, and those tagged 2 moved as one body. The undoped stacks' and crystalline oxides' values were calculated beforehand in the DFT code, with the same PAW files. A threshold shift is the vacuum step of a blank, which is the same stack with a layer of HfO₂, less this stack's.", "check_against_measurements": "This method missed its check: for six elements, differences between mean shifts were 0.32 V off, where 0.25 was allowed and predicting no change gives 0.44. That supports a large change's direction, and not its size. The other quantities are unchecked. Measured with Sc alone, in other stacks: −0.05 V for a whole film of its oxide, with fixed charge taken out (Adachi et al., ECS Transactions 11(4), 157, 2007). No measured shift was compared for W.", "limits": "There is no silicon channel, gate metal or fixed charge, and the layer was put at the interface by hand. The potentials have no explicit long-range electrostatics. PET-MAD's energies favour large dipoles more than r²SCAN's do, so it probably exaggerates differences between layers. The slab's free faces can set its gap. The melt's height is fixed by an assumed volume for each oxide, which the added thickness mostly repeats.", "note": "This is one small glass. Its step scatters from glass to glass by 0.6 to 1.2 V, depending on the layer, so only the mean of many is a prediction. A state's shares are as the DFT code divides it among the atoms, and another division would give other shares.", "zero_of_the_shifts": "The blank only adds HfO₂ to HfO₂, which should shift nothing, yet its vacuum step lies 0.26 ± 0.05 V from that of the stack with no layer, for an unknown cause. So the zero of these shifts is unsure by about that much, and those from the blank were mostly more negative than the measured ones. This layer's mean shift is negative from the blank and positive from the stack with no layer, so the calculation doesn't show which way it moves a threshold.", "threshold_shift_of_all_cells_V": {"mean": -0.121, "standard_error": 0.074, "cells": 128, "mean_from_the_stack_with_no_layer": 0.144}, "r2SCAN": {"vacuum_step_hafnia_less_silica_eV": -1.959, "slab_gap_eV": 2.993, "highest_filled_state_shares": {"Si": 0.03, "O": 0.95, "Hf": 0.0, "Sc": 0.02, "W": 0.0}, "lowest_empty_state_shares": {"Si": 0.01, "O": 0.41, "Hf": 0.03, "Sc": 0.01, "W": 0.54}, "threshold_shift_V": 0.451, "largest_force_left_eV_per_angstrom": 0.069, "dopants": {"Sc": {"effective_coordination_number": 4.6, "oxygen_bond_angstrom": 2.05, "share_of_its_oxygens_on_Si": 0.3, "share_of_its_oxygens_on_Hf": 0.6}, "W": {"effective_coordination_number": 4.29, "oxygen_bond_angstrom": 1.82, "share_of_its_oxygens_on_Si": 0.12, "share_of_its_oxygens_on_Hf": 0.59}}, "Si_O_Si_bridges": 44, "oxygens_on_one_Si": 8, "O_O_bonds": 0}, "structure_from_the_learned_potentials": {"cell_angstrom": [10.5, 10.5, 30.0], "elements": "Si O O O O O O Si O Si O O Si O Si Si O O O O O O O Si O Si Si Si O Si O O Si O Si O O O Si Si O O O O O O Si Si O O O O O O Si Si O O O O O Si Si O O O O Si O Si O Si O Hf Hf O Hf Hf Hf O O Hf Hf O O Hf Hf O Hf O O O O O O O Hf O Hf Hf O O O Hf O O O O O O Hf O O Hf O O O Hf O O O Hf O O O Hf O Hf O O O O O O O Hf Hf O Hf Hf O O O O O Sc O O O O O Sc W O O O W Sc O O O O W O O O W O O Sc", "tags": "00010101010100010110011010101001110000010110100111100011001011001011111012222121222122121121212221111221221122111111122222211221112121211221211111111111111111111111111111", "positions_angstrom": [[4.192, 7.309, 6.401], [10.113, 2.678, 7.077], [5.676, 0.878, 5.279], [4.308, 4.97, 12.438], [7.445, 2.252, 6.784], [7.394, 0.081, 10.929], [2.158, 2.069, 6.555], [7.259, 9.134, 10.2], [2.629, 6.923, 6.173], [1.992, 0.982, 12.486], [1.363, 6.406, 8.501], [2.241, 5.756, 10.882], [7.486, 5.762, 8.735], [6.693, 7.176, 8.622], [5.198, 10.013, 6.098], [8.748, 0.942, 10.485], [8.448, 8.192, 6.534], [7.686, 5.42, 10.31], [10.19, 8.494, 12.74], [10.499, 6.681, 6.134], [5.989, 3.708, 5.411], [3.689, 3.555, 10.255], [0.997, 8.159, 10.409], [3.377, 1.341, 7.351], [10.006, 10.393, 10.765], [1.363, 6.176, 6.874], [7.275, 10.362, 14.592], [5.959, 2.256, 6.161], [6.445, 2.474, 16.152], [1.162, 3.162, 7.237], [6.44, 9.789, 7.119], [8.505, 6.487, 12.804], [1.058, 6.572, 10.098], [8.905, 2.141, 11.531], [8.837, 1.728, 7.382], [5.156, 6.067, 6.041], [8.263, 9.516, 8.937], [6.666, 4.734, 7.781], [5.213, 7.354, 9.239], [8.996, 7.839, 13.648], [4.788, 8.552, 5.495], [4.937, 2.872, 13.975], [4.696, 6.085, 10.085], [4.737, 2.256, 7.261], [5.917, 0.371, 13.836], [1.644, 3.34, 8.792], [6.424, 5.077, 6.187], [4.611, 1.274, 14.16], [1.726, 9.954, 12.056], [4.077, 0.869, 15.667], [0.909, 1.506, 13.539], [8.926, 6.031, 8.052], [8.643, 1.626, 8.989], [3.774, 10.405, 6.767], [4.535, 4.438, 13.961], [8.641, 6.44, 11.187], [4.245, 7.67, 7.998], [7.83, 5.786, 5.686], [5.661, 8.698, 10.115], [1.404, 4.589, 6.55], [8.223, 1.28, 14.591], [0.409, 9.238, 11.474], [8.938, 6.659, 6.541], [8.978, 0.225, 6.769], [3.49, 0.981, 13.059], [2.813, 1.052, 8.848], [10.136, 6.038, 10.684], [2.549, 2.438, 9.797], [1.883, 1.937, 11.158], [3.716, 5.061, 10.917], [8.142, 7.945, 10.846], [8.029, 9.513, 7.327], [5.799, 6.929, 18.85], [9.542, 1.523, 24.295], [4.294, 9.357, 23.194], [0.795, 7.918, 24.718], [6.043, 1.522, 24.295], [8.039, 2.975, 19.555], [9.542, 6.773, 24.293], [4.315, 9.598, 21.018], [2.544, 8.24, 22.901], [7.792, 9.36, 23.197], [2.543, 6.77, 24.291], [4.307, 4.377, 21.091], [0.79, 5.477, 24.66], [0.793, 4.106, 23.192], [9.527, 5.861, 20.542], [7.788, 5.479, 24.667], [2.696, 0.428, 20.59], [0.828, 10.075, 20.958], [7.794, 2.672, 24.721], [0.72, 6.916, 20.751], [6.043, 2.992, 22.905], [2.606, 7.265, 18.67], [7.794, 7.921, 24.721], [4.292, 7.918, 24.72], [7.792, 4.109, 23.195], [7.501, 7.201, 17.072], [7.604, 8.079, 18.973], [4.348, 8.366, 19.316], [4.351, 1.883, 17.939], [2.543, 2.99, 22.9], [4.291, 2.669, 24.719], [2.72, 0.992, 17.23], [7.788, 0.23, 24.669], [9.531, 0.27, 22.71], [4.476, 1.659, 20.671], [2.927, 4.447, 14.584], [0.795, 2.668, 24.719], [2.538, 0.266, 22.709], [2.366, 5.894, 20.636], [7.787, 9.525, 20.931], [0.716, 5.199, 16.791], [4.112, 3.235, 19.387], [0.674, 0.894, 17.629], [2.246, 1.996, 19.431], [3.952, 4.994, 17.119], [0.794, 9.356, 23.193], [9.542, 8.244, 22.906], [6.038, 0.269, 22.709], [0.79, 0.227, 24.662], [4.293, 4.107, 23.192], [2.54, 5.515, 22.708], [9.869, 1.994, 19.802], [5.991, 4.239, 19.024], [6.043, 6.77, 24.294], [6.037, 5.518, 22.708], [5.957, 5.652, 20.56], [7.794, 1.608, 21.085], [9.323, 7.002, 18.787], [4.293, 0.227, 24.665], [2.994, 9.995, 18.786], [6.044, 8.243, 22.906], [6.784, 1.536, 18.869], [9.531, 5.519, 22.708], [6.172, 0.471, 20.568], [9.438, 0.253, 20.619], [9.543, 2.994, 22.906], [2.543, 1.52, 24.292], [9.37, 6.336, 16.835], [4.293, 5.476, 24.664], [7.651, 6.877, 20.629], [7.745, 4.361, 21.044], [0.747, 4.349, 21.044], [4.24, 8.429, 17.073], [5.909, 0.761, 17.231], [6.934, 10.066, 16.126], [0.459, 8.001, 17.235], [2.477, 6.758, 15.742], [2.488, 4.53, 19.126], [9.458, 7.203, 15.069], [9.595, 2.114, 13.305], [8.148, 2.957, 15.895], [9.178, 9.733, 18.635], [9.611, 10.009, 15.759], [9.232, 3.612, 14.571], [2.407, 4.65, 16.309], [6.08, 5.698, 16.851], [7.923, 4.747, 16.548], [4.18, 6.911, 20.752], [5.461, 5.306, 14.953], [1.923, 9.688, 16.344], [10.418, 9.812, 17.222], [7.9, 9.06, 13.824], [8.97, 2.391, 17.322], [6.005, 9.587, 18.948], [2.504, 7.999, 16.972], [9.466, 4.465, 19.028], [2.118, 2.928, 16.711], [0.727, 3.397, 19.247]]}, "structure_after_r2SCAN": {"cell_angstrom": [10.5, 10.5, 30.0], "elements": "Si O O O O O O Si O Si O O Si O Si Si O O O O O O O Si O Si Si Si O Si O O Si O Si O O O Si Si O O O O O O Si Si O O O O O O Si Si O O O O O Si Si O O O O Si O Si O Si O Hf Hf O Hf Hf Hf O O Hf Hf O O Hf Hf O Hf O O O O O O O Hf O Hf Hf O O O Hf O O O O O O Hf O O Hf O O O Hf O O O Hf O O O Hf O Hf O O O O O O O Hf Hf O Hf Hf O O O O O Sc O O O O O Sc W O O O W Sc O O O O W O O O W O O Sc", "tags": "00010101010100010110011010101001110000010110100111100011001011001011111012222121222122121121212221111221221122111111122222211221112121211221211111111111111111111111111111", "positions_angstrom": [[4.192, 7.309, 6.401], [10.113, 2.678, 7.077], [5.676, 0.878, 5.279], [4.29, 5.022, 12.362], [7.445, 2.252, 6.784], [7.437, 0.089, 10.934], [2.158, 2.069, 6.555], [7.263, 9.145, 10.203], [2.629, 6.923, 6.173], [2.139, 0.971, 12.428], [1.363, 6.406, 8.501], [2.225, 5.729, 10.856], [7.486, 5.762, 8.735], [6.693, 7.176, 8.622], [5.198, 10.013, 6.098], [8.791, 0.933, 10.47], [8.448, 8.192, 6.534], [7.685, 5.422, 10.311], [10.293, 8.467, 12.679], [10.499, 6.681, 6.134], [5.989, 3.708, 5.411], [3.705, 3.543, 10.223], [1.057, 8.166, 10.363], [3.377, 1.341, 7.351], [10.054, 10.383, 10.736], [1.363, 6.176, 6.874], [7.457, 10.448, 14.417], [5.959, 2.256, 6.161], [6.568, 2.515, 15.897], [1.162, 3.162, 7.237], [6.44, 9.789, 7.119], [8.536, 6.498, 12.786], [1.064, 6.576, 10.082], [9.02, 2.139, 11.499], [8.837, 1.728, 7.382], [5.156, 6.067, 6.041], [8.263, 9.516, 8.937], [6.666, 4.734, 7.781], [5.213, 7.354, 9.239], [9.08, 7.855, 13.574], [4.788, 8.552, 5.495], [4.997, 2.929, 13.801], [4.69, 6.068, 10.036], [4.737, 2.256, 7.261], [6.116, 0.48, 13.652], [1.644, 3.34, 8.792], [6.424, 5.077, 6.187], [4.77, 1.321, 13.925], [1.798, 9.958, 12.017], [4.198, 0.889, 15.41], [1.177, 1.513, 13.592], [8.926, 6.031, 8.052], [8.643, 1.626, 8.989], [3.774, 10.405, 6.767], [4.573, 4.482, 13.851], [8.643, 6.451, 11.168], [4.245, 7.67, 7.998], [7.83, 5.786, 5.686], [5.668, 8.697, 10.119], [1.404, 4.589, 6.55], [8.42, 1.353, 14.406], [0.484, 9.244, 11.426], [8.938, 6.659, 6.541], [8.978, 0.225, 6.769], [3.702, 0.958, 12.79], [2.813, 1.052, 8.848], [10.14, 6.062, 10.671], [2.556, 2.436, 9.779], [1.866, 1.954, 11.143], [3.704, 5.057, 10.853], [8.145, 7.954, 10.843], [8.029, 9.513, 7.327], [5.828, 7.052, 18.616], [9.548, 1.652, 23.995], [4.301, 9.485, 22.894], [0.802, 8.046, 24.419], [6.049, 1.65, 23.996], [8.029, 3.119, 19.276], [9.548, 6.901, 23.994], [4.324, 9.726, 20.738], [2.55, 8.368, 22.602], [7.798, 9.488, 22.897], [2.55, 6.898, 23.991], [4.266, 4.494, 20.762], [0.796, 5.605, 24.361], [0.8, 4.234, 22.893], [9.566, 5.99, 20.285], [7.794, 5.608, 24.368], [2.705, 0.562, 20.292], [0.833, 10.222, 20.658], [7.8, 2.8, 24.421], [0.768, 7.037, 20.526], [6.05, 3.12, 22.606], [2.66, 7.388, 18.439], [7.801, 8.049, 24.422], [4.299, 8.046, 24.42], [7.798, 4.238, 22.896], [7.58, 7.277, 16.894], [7.636, 8.214, 18.744], [4.381, 8.476, 19.073], [4.38, 1.933, 17.679], [2.55, 3.118, 22.6], [4.297, 2.797, 24.42], [2.784, 1.056, 16.897], [7.795, 0.358, 24.37], [9.538, 0.399, 22.41], [4.506, 1.784, 20.365], [3.021, 4.475, 14.568], [0.802, 2.796, 24.419], [2.545, 0.394, 22.409], [2.387, 6.002, 20.318], [7.811, 9.662, 20.646], [0.781, 5.28, 16.67], [4.122, 3.347, 19.068], [0.757, 0.96, 17.388], [2.259, 2.177, 19.24], [4.146, 5.038, 16.978], [0.8, 9.484, 22.893], [9.548, 8.372, 22.606], [6.045, 0.397, 22.41], [0.796, 0.355, 24.363], [4.299, 4.235, 22.893], [2.546, 5.644, 22.408], [9.884, 2.162, 19.546], [6.075, 4.32, 18.787], [6.05, 6.898, 23.995], [6.044, 5.647, 22.408], [5.983, 5.769, 20.281], [7.799, 1.754, 20.815], [9.393, 7.202, 18.617], [4.3, 0.355, 24.365], [3.013, 10.113, 18.497], [6.05, 8.371, 22.606], [6.829, 1.645, 18.593], [9.537, 5.648, 22.409], [6.186, 0.606, 20.28], [9.452, 0.411, 20.319], [9.549, 3.122, 22.606], [2.55, 1.649, 23.993], [9.432, 6.362, 16.742], [4.299, 5.604, 24.364], [7.66, 6.997, 20.386], [7.787, 4.494, 20.775], [0.771, 4.477, 20.699], [4.315, 8.531, 16.824], [5.97, 0.824, 16.974], [7.096, 10.154, 15.948], [0.559, 8.106, 17.081], [2.567, 6.786, 15.586], [2.469, 4.678, 18.707], [9.564, 7.244, 14.991], [9.875, 2.181, 13.191], [8.258, 3.054, 15.661], [9.187, 9.886, 18.352], [9.731, 10.025, 15.493], [9.41, 3.694, 14.388], [2.508, 4.741, 16.291], [6.146, 5.805, 16.62], [7.976, 4.831, 16.298], [4.204, 7.023, 20.508], [5.543, 5.378, 14.762], [1.985, 9.754, 16.026], [10.483, 9.882, 16.993], [8.001, 9.095, 13.686], [9.083, 2.531, 17.104], [6.022, 9.711, 18.68], [2.58, 8.112, 16.727], [9.446, 4.657, 18.699], [2.143, 3.004, 16.592], [0.711, 3.508, 18.852]]}, "run_times": ["melt and quench of 2 cells with the learned potential PET-MAD, 64 runs (170 atoms): 4,254 to 5,451 s each on 4 vCPUs (AMD EPYC).", "r²SCAN relaxation, 128 runs (170 atoms): 150 to 1,060 s each on 16 vCPUs (AMD EPYC, Intel Xeon).", "HSE06 single point, 4 runs (170 atoms): 448 to 1,343 s each on 16 vCPUs (AMD EPYC, Intel Xeon)."]}